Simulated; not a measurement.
{"step": "Pt(CH3)(CO)* → Pt(CO)* + CH3*", "face": "Pt(111)", "about": "Part of a network of reactions for the thermal atomic layer deposition of Pt on itself. The slab was cut from the crystal at rev-vdW-DF2's lattice (a = 3.954 Å), and is 6.8 Å thick, with its lowest 50% of atoms held. In rev-vdW-DF2's tests of this slab with Cl, CO and an adatom, a finer k-mesh than the energies' moved an energy of adsorption by up to 0.02 eV (1.5%), a wider cell (where the site was the same) by 0.03 eV (1.7%), and more held layers by 0.04 eV (2.7%), where the percentages are of those energies' mean size.", "method": "Plane-wave PAW DFT in our DFT code. rev-vdW-DF2 made the structures and vibrations, from starts that learned potentials proposed, and r²SCAN+rVV10, optB88-vdW and RPBE are single points on those structures. optB88-vdW is close kin to rev-vdW-DF2, so their agreement shows little, and RPBE has no dispersion, so it binds large fragments too weakly. A star marks what is adsorbed. Each fragment is alone in its cell on a clean face, where a film that grows is crowded and rough. Energies are electronic, with no zero-point energy unless they say so. The slab is Pt76, with its lowest 38 atoms held, in a cell of 1.29 nm² by 25 Å, with a dipole correction. Its k-mesh is 2×2 shifted for structures and 3×3 shifted for energies, which are extrapolated from a Gaussian smearing of 0.2 eV. Each energy had a search for lower electronic states. rev-vdW-DF2's also tested for a magnet, and the other methods have spin only where it found one. Wavenumbers are with the slab held still, so by the reduced mass the stretch of a bond to one of its atoms is too low, by up to about half where that atom is much the lighter. Reactants and products are each at their lowest found, and apart, from runs that aren't among those timed here. Atoms count as bonded within 1.22 times the sum of their covalent radii plus 0.1 Å, and hollows of different stacking aren't told apart.", "search": "The learned potential PET-MAD began 18 scans and 40 guesses with the bonds half made, and refined the lowest, which it also tried at 24 other places. Another learned potential climbed from 32 copies of the lowest tops. DFT tried 4 of the lowest paths, and a lower one may exist. Moves between sites and conformers are taken to be faster than the step. One calculator jumped between all these structures, which is the likely cause of any warning on its trajectory's energy.", "known_errors": ["Against 15 barriers of small molecules on Ru, Rh, Ir and NiAl, derived from measurements (three are those of functionals that match molecular beams, one of them RPBE), the mean absolute error was 0.41 eV (46% of the mean size) in rev-vdW-DF2, 0.50 (55%) in r²SCAN+rVV10, 0.35 (39%) in optB88-vdW and 0.16 (18%) in RPBE. On average rev-vdW-DF2 put the 7 from the gas 0.56 eV (77%) too low, the 5 splittings on the surface 0.29 eV (31%) too low and the 3 recombinations 0.28 eV (22%) too high. In rev-vdW-DF2, 29 differences between them of over 0.2 eV (0.87 on average) were 58% off, and 86% had the right sign. So rev-vdW-DF2 missed our pass mark (0.2 eV and 25%, with differences under 50% off and 85% right in sign). RPBE met it. Trends between faces are barely tested. No measured case had a halogen, a precursor or a large ligand, or was on Mo or a silicide.", "In all 26 whole reactions that were checked against tabulated enthalpies (of metal halides, carbonyls and RuO₄), all four methods put the way from the gaseous precursor to the film too far uphill, by a mean 1.6 to 1.9 eV a molecule (47% to 57% of the mean size). Their spread doesn't show this error, and how it's shared among the steps is unknown.", "A random 162 steps were searched again on PET-MAD alone, about three times as hard and from another seed. In rev-vdW-DF2 its top was over 0.1 eV lower (about 14% of a typical barrier) in 24, and that much higher in 11. Only 10 of the lower ones were converged saddles that lead to the products, and those were at most 0.5 eV lower.", "As a test of the program alone, VASP made r²SCAN+rVV10 single points on the same structures for 1099 steps of smaller fragments without spin. Its barriers differed from our DFT code's by a mean 0.004 eV (0.6% of their mean size), and by at most 0.03."], "outcome": "The top is a saddle that was converged on DFT's forces, with a negative curvature along its mode. DFT relaxations from its two sides gave the structures before and after it. Those could stop at 0.05 eV/Å, so either may be a shelf and no true minimum.", "top_above_the_reactants_eV": {"rev-vdW-DF2": 0.45, "r²SCAN+rVV10": 0.42, "optB88-vdW": 0.48, "RPBE": 0.61, "range": "0.19 eV, 39% of their mean size (0.06 eV without RPBE)"}, "reaction_energy_eV": {"rev-vdW-DF2": -0.04, "r²SCAN+rVV10": 0.0, "optB88-vdW": -0.11, "RPBE": -0.15, "range": "0.15 eV, of values near zero (0.11 eV without RPBE)", "signs": "too near zero to tell"}, "rates": {"about": "By transition-state theory, at kT/h over the highest in free energy of the top and the two sides, with no tunnelling, diffusion or count of equivalent paths. Where two fragments meet, a constant is per site, and is to be multiplied by both coverages. The adsorbate's atoms vibrate harmonically on a rigid slab, with imaginary modes and those under 50 cm⁻¹ raised to that, which understates the entropy of what is loosely bound.", "°C": [200, 300, 400], "forward": {"rev-vdW-DF2_zero_point_change_to_the_top_eV": -0.05, "rev-vdW-DF2_prefactor_over_the_top_at_300_°C_per_s": "1.5e+12", "log10_rate_constant_per_s": {"rev-vdW-DF2": [7.9, 8.7, 9.2], "r²SCAN+rVV10": [8.2, 8.9, 9.4], "optB88-vdW": [7.6, 8.4, 9.0], "RPBE": [6.2, 7.2, 8.0], "range": [2.0, 1.7, 1.4], "range_without_RPBE": [0.6, 0.5, 0.4]}}, "backward": {"rev-vdW-DF2_zero_point_change_to_the_top_eV": -0.07, "rev-vdW-DF2_prefactor_over_the_top_at_300_°C_per_s": "4.5e+11", "log10_rate_constant_per_s": {"rev-vdW-DF2": [7.2, 8.0, 8.5], "r²SCAN+rVV10": [7.9, 8.6, 9.0], "optB88-vdW": [6.1, 7.1, 7.8], "RPBE": [4.3, 5.6, 6.5], "range": [3.6, 3.0, 2.5], "range_without_RPBE": [1.8, 1.5, 1.2]}}}, "in_rev-vdW-DF2": {"apart": {"Pt(CH3)(CO)*": "Pt to 3 Pt; C to 1 Pt", "Pt(CO)*": "Pt to 3 Pt", "CH3*": "C to 1 Pt"}, "along_the_path": {"before": {"eV_against_the_top_on_the_structures_mesh": -0.45, "parting_Pt1–C2_Å": 2.04, "bonded": "Pt to 3 Pt; C to 1 Pt"}, "top": {"eV_against_the_top_on_the_structures_mesh": 0.0, "parting_Pt1–C2_Å": 2.16, "bonded": "Pt to 4 Pt; C to 1 Pt (×2)"}, "after": {"eV_against_the_top_on_the_structures_mesh": -0.13, "parting_Pt1–C2_Å": 2.93, "bonded": "Pt to 3 Pt; C to 1 Pt (×2)"}}, "at_the_top": {"bonds_to_the_slab_Å": {"Pt1–Pt(s)": [2.57, 2.58, 2.82, 2.91], "C2–Pt(s)": [2.35], "C6–Pt(s)": [2.02]}, "own_bonds_Å": {"Pt1–C2": 2.16, "C2–H3": 1.16, "C2–H4": 1.1, "C2–H5": 1.1, "Pt1–C6": 2.01, "C6–O7": 1.18}, "bader_charge_e": -0.02, "bader_charges_e": {"Pt1": 0.19, "C2": -0.25, "H3": 0.04, "H4": 0.07, "H5": 0.07, "C6": 0.91, "O7": -1.05}, "work_function_eV": {"clean": 5.95, "with_it": 5.58}, "d_band_centre_of_the_bonded_atoms_when_clean_eV": -2.18, "largest_move_of_a_slab_atom_Å": 0.28, "wavenumbers_cm-1": "148i 50 62 91 100 135 150 214 360 416 429 442 551 705 1173 1271 1377 1844 2422 2979 3066", "structure_Å": "Pt1 0.00 0.00 1.88; C2 0.82 1.87 2.56; H3 0.58 1.15 3.43; H4 1.89 2.08 2.69; H5 0.18 2.75 2.75; C6 -0.78 -1.81 2.26; O7 -1.05 -2.43 3.22; Pt(s) -0.92 -2.13 0.28; Pt(s) 1.54 -0.55 -0.11; Pt(s) -1.45 0.74 -0.12; Pt(s) 0.95 2.21 0.25"}}, "run_times": ["a search for a fragment's poses with the learned potential PET-MAD (83 atoms): 611 s on 16 vCPUs (AMD EPYC).", "a search for a step's saddles with the learned potential PET-MAD (83 atoms): 2,001 s on 16 vCPUs (AMD EPYC).", "rev-vdW-DF2 search for a saddle and its ends in our DFT code, with the learned potential PET-MAD choosing the steps, 2 runs (83 atoms): 642 to 1,298 s each on 16 vCPUs (AMD EPYC).", "rev-vdW-DF2 relaxation of a slab in our DFT code (76 atoms): 85 s on 16 vCPUs (Intel Xeon).", "rev-vdW-DF2 single point on a slab in our DFT code, with a search for lower electronic states, 3 runs (76 to 83 atoms): 26 to 735 s each on 16 vCPUs (AMD EPYC).", "r²SCAN+rVV10 single point on a slab in our DFT code, with a search for lower electronic states, 2 runs (76 to 83 atoms): 201 to 977 s each on 16 vCPUs (AMD EPYC, Intel Xeon).", "optB88-vdW single point on a slab in our DFT code, with a search for lower electronic states, 2 runs (76 to 83 atoms): 106 to 434 s each on 16 vCPUs (AMD EPYC, Intel Xeon).", "RPBE single point on a slab in our DFT code, with a search for lower electronic states, 2 runs (76 to 83 atoms): 88 to 133 s each on 16 vCPUs (AMD EPYC, Intel Xeon).", "searches for saddles and their ends with a learned potential, and not DFT (83 atoms): 6 s on one shared H100.", "rev-vdW-DF2 force constants of an adsorbate by finite differences in our DFT code, 2 runs (83 atoms): 648 to 708 s each on 16 vCPUs (Intel Xeon)."]}